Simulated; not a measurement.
{"formula": "Rb2KUCl6", "space_group": "C2/m", "property": "refractive index and optical absorption", "method": {"name": "r²SCAN+U by independent particles, moved to HSE06's gap, without excitons, local fields, phonons or spin–orbit coupling", "program": "dft", "known_error": "We have no test on magnets, and in our tests on 54 other crystals with direct gaps over 1.2 eV, it missed the refractive index measured below the gap by 3% on average."}, "notes": ["In a magnet one shift for all transitions is crude, and those within an ion's own shell, which colour many such crystals, are missing. With uranium, spin–orbit coupling could lower the edge by anything from almost nothing to about 1.2 eV, and no value from this spectrum is corrected for that. If p, d or f levels of uranium form a band edge, spin–orbit coupling mixes them, which can brighten a weak or forbidden transition, though not one that parity forbids, and can shrink the spread between polarisations. r²SCAN+U misplaces the f levels of uranium, so the transitions from or to them are unreliable.", "Spin–orbit coupling, which is left out, splits a partly filled f shell, and may change the gap and this spectrum markedly.", "The onsets share the error of HSE06's gap. We have no test on such magnets, and in our tests on four magnetic dioxides of actinides HSE06 missed the measured gap by 0.3 eV on average.", "The remaining notes are on the crystal's structure and ground state.", "The ground state's moments on uranium are the spins alone, without the orbital moments that spin–orbit coupling brings. The real moments on uranium, and their order, may be quite different, or they may vanish.", "In our tests on UO₂, CeO₂ and CeF₃, the gap in r²SCAN+U was about 1 to 3 eV too narrow (against the measured gaps in Chen and Kaltsoyannis, J. Phys. Chem. C 126, 11426, 2022; Lukens et al., Chemical Science, 2023; and Itoh et al., Journal of Luminescence, 2009).", "With spin–orbit coupling a gap in r²SCAN+U is usually too narrow, so it needn't be nearer the real one than the gap without.", "r²SCAN+U can choose the wrong magnetic order, or give one to a crystal that really has none."], "caution": "The crystal's structure or ground state is in some doubt; see the notes after the results.", "structure": {"cell": {"a": 13.481, "b": 7.873, "c": 8.018, "beta": 124.2}, "sites": [["Rb", "4i", 0.2468, 0, 0.7249], ["K", "2a", 0, 0, 0], ["U", "2d", 0, 0.5, 0.5], ["Cl", "4i", 0.2688, 0, 0.1546], ["Cl", "8j", 0.0676, 0.2557, 0.3344]], "relaxed_in": "r²SCAN+U (U = 1 eV on uranium)", "starting_structure": "a calculated one from the Alexandria database"}, "values": {"refractive_index_at_long_wavelengths": 1.62, "electronic_permittivity": 2.64, "refractive_index_at_589_nm": 1.66, "birefringence_at_long_wavelengths": 0.008, "birefringence_at_589_nm": 0.009, "abbe_number": 19, "onset_of_direct_absorption_at_1_per_μm_eV": 3.18, "onset_above_band_gap_eV": 0.35, "onset_of_direct_absorption_at_10_per_μm_eV": 3.37, "direct_absorption_at_589_nm_per_μm": 0, "efficiency_of_an_ideal_solar_cell_0.5_μm_thick_by_direct_absorption_percent": 2.3}, "ground_state": {"method": "r²SCAN+U", "program": "dft", "energy_above_hull_meV_per_atom": 30, "magnetic_order": "ferromagnetic", "kind_of_order_is_decided_in_this_method": false}, "notes_on_the_results": {"notes": ["Every transition is moved up by 0.47 eV, which makes the least direct gap 2.82 eV, as in HSE06. That is also its band gap.", "The transition across r²SCAN+U's least direct gap, at Γ, is weak: its Kane energy 2|p|²/m is 0.03 eV, as a mean over polarisations. That is summed over the 3 transitions within about 0.03 eV of the lowest. No transition at that point up to 3.0 eV higher has a mean Kane energy of 1 eV.", "Direct absorption that is under 1 per μm, but can still matter in a thick piece, begins at the least direct gap of 2.82 eV.", "Some polarisation reaches 1 per μm at 3.16 eV, and at 3.33 eV all of them do, a spread of 0.17 eV. The first polarisation lies along b and the last at 59° from a, 90° apart.", "Up to 10 eV, the mean ε₂, smoothed by 0.1 eV, has peaks of 1.4 at 3.4 eV, 3.0 at 7.6 eV and 3.4 at 9.6 eV.", "Sunlight (AM1.5G) offers 2.9 mA/cm² above the band gap of 2.82 eV, of which a film 500 nm thick on a mirror, with no reflection at its front, absorbs 1.0. With only the radiative loss of a perfect absorber with that gap, a film's efficiency would be 2.3%.", "The remaining notes are on the crystal's structure and ground state.", "The magnetic order is undecided, since the lowest states are too close to rank with confidence. The spins lie 7.8 Å or more apart and hardly couple, so they would be paramagnetic at all but the lowest temperatures."]}, "run_times": {"this_property": ["HSE06 single point with band energies, 2 runs (10 atoms, 3×3×3 k-mesh, bands at 6 k-points, spin-polarised): 3.2 to 3.9 min each on 16 vCPUs (Intel Xeon).", "PBEsol+U single point, 2 runs (10 atoms, 2×2×2 k-mesh, spin-polarised): 11 to 24 s each on 4 vCPUs (Intel Xeon).", "PBEsol+U search for the lowest filling of the orbitals (10 atoms, 2×2×2 k-mesh, spin-polarised, light settings): 20 s on 4 vCPUs (Intel Xeon).", "r²SCAN+U single point with independent-particle optics, 2 runs (10 atoms, 120 k-points, spin-polarised): 36 s (1 k-point for the optics, 33 empty bands) and 7.4 min (73 empty bands, k·p interpolation between the k-points) on 16 vCPUs (Intel Xeon).", "Together these used 4.1 vCPU-hours."]}}